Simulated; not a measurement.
{"formula": "Tl2SnAs2Se6", "space_group": "P-3", "property": "band gap", "method": {"name": "HSE06, without phonons or spin–orbit coupling, but for the values that name the coupling", "program": "dft", "known_error": "In our tests on 150 semiconductors to which it gave 1 to 4 eV, HSE06 missed the measured gap by 0.3 eV on average, and was up to about 1 eV too narrow in ionic ones."}, "notes": ["HSE06's band edges were sought on its k-mesh, at points where the ground state's bands lie at or near their edges, and where its own levels pointed to a narrower gap. So a place that symmetry doesn't fix is usually taken from those bands, and is only rough.", "The change that spin–orbit coupling makes to the gap is from HSE06 made self-consistent with it.", "Coordinates of k are in the reciprocal axes of the conventional cell."], "values": {"band_gap_eV": 1.13, "gap_type": "indirect", "valence_top_at": "near k = (0.1, 0.15, 0.3)", "conduction_bottom_at": "A", "least_direct_gap_eV": 1.39, "least_direct_gap_at": "near k = (0.08, −0.06, 0.48)", "band_gap_with_spin_orbit_eV": 1.11, "least_direct_gap_with_spin_orbit_eV": 1.36}, "measured": ["Measured: band gap 1.08 eV (powder, diffuse reflectance)."], "structure": {"cell": {"a": 7.017, "c": 7.291}, "sites": [["Tl", "2d", "1/3", "2/3", 0.3828], ["Sn", "1a", 0, 0, 0], ["As", "2d", "1/3", "2/3", 0.9262], ["Se", "6g", 0.1054, 0.333, 0.7605]], "relaxed_in": "r²SCAN+rVV10", "starting_structure": "a calculated one, made by putting other elements into a structure from the Materials Project or the Crystallography Open Database and relaxing it with the learned potential PET-OMat"}, "ground_state": {"method": "r²SCAN+rVV10", "program": "dft", "energy_above_hull_meV_per_atom": 0, "band_gap_eV": 0.82, "band_gap_with_spin_orbit_eV": 0.8, "magnetic_order": "none"}, "notes_on_the_results": {"notes": ["At their nearest, the two edges' k-points lie 0.29 Å⁻¹ apart."]}, "run_times": {"this_property": ["HSE06 single point with band energies, 2 runs (11 atoms): 26 s (18 k-points, bands at 2 k-points) and 69 s (4×4×4 k-mesh, bands at 3 k-points) on 16 vCPUs (Intel Xeon).", "HSE06+SOC single point with band energies (11 atoms, 18 k-points, bands at 2 k-points): 2.7 min on 32 vCPUs (Intel Xeon).", "Together these used 1.9 vCPU-hours."]}}